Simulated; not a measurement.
{"formula": "WS2", "space_group": "P6_3/mmc", "property": "point defect", "of": {"defect": "interstitial Mg"}, "method": {"name": "r²SCAN+rVV10 supercell at one k-point, searched from several starting structures in PBEsol, corrected for its size, and set against HSE06's band edges, with the energies of the states that are stable or nearly so from a larger supercell of 114 atoms", "program": "VASP 6.6.1, with our DFT code for the band edges and the permittivity, and pydefect 0.10.1 for the correction", "known_error": "This sort of defect wasn't checked systematically, but donors' levels deeper than 0.1 eV were 0.4 eV from measured ones on average, and anion vacancies' 0.6 eV; formation energies were 0.5 eV off for Schottky and Frenkel pairs, nearly all in halides, and a like calculation of neutral oxygen vacancies was 0.8 eV off; those tests had no larger supercell."}, "notes": ["Charges from +2 to 0 were calculated, in a supercell of 54 atoms whose images lie 9.5 Å apart. There, at one mean-value k-point, away from Γ, VASP relaxed eight defect structures with PBEsol, and then, with r²SCAN+rVV10, the best at each charge that the defect held. A relaxation stops, often at its first step in the second functional, once it is predicted to gain under 4 meV more in the first or 8 meV in the second, and that gain is counted. One that runs out of steps may have up to 50 meV left. The size correction (after Kumagai and Oba) uses a static permittivity of 5.4 to 13.3 by axis.", "The remaining notes are on the crystal's structure and ground state.", "The gap in r²SCAN+rVV10 is typically 20 to 30% too narrow, by our tests."], "caution": "Some of these results are doubtful; see the notes after them.", "values": {"host_band_gap_eV": 1.58, "stable_charges": [2, 1, 0], "further_charges_may_be_stable": true, "transition_levels": [{"charges": "+2/+1", "above_valence_band_eV": 1.24, "below_conduction_band_eV": 0.34}, {"charges": "+1/0", "above_valence_band_eV": 1.46, "below_conduction_band_eV": 0.12, "kind": "probably a shallow donor"}], "formation_energy_with_fermi_level_at_valence_band_top_eV": {"+2": 0.88, "+1": 2.11, "0": 3.57}, "formation_energy_with_fermi_level_in_mid_gap_eV": 2.46, "growth_for_these_energies": {"favours_the_defect": "most", "chemical_potentials_from_elements_at_0_K_eV": {"Mg": -2.02}, "in_equilibrium_with": ["elemental W", "solid MgS from the Materials Project"]}, "unpaired_electrons": {"+2": 0, "+1": 1, "0": 0}}, "structure": {"cell": {"a": 3.17, "c": 12.492}, "sites": [["W", "2c", "1/3", "2/3", 0.25], ["S", "4f", "1/3", "2/3", 0.6249]], "relaxed_in": "r²SCAN+rVV10", "starting_structure": "a measured one from the Crystallography Open Database"}, "ground_state": {"method": "r²SCAN+rVV10", "program": "our DFT code", "energy_above_hull_meV_per_atom": 0, "magnetic_order": "none"}, "notes_on_the_results": {"notes": ["Aligned by the mean electrostatic potential, HSE06's valence-band top lies 0.23 eV below r²SCAN+rVV10's, and its conduction-band bottom 0.20 eV above r²SCAN+rVV10's, whose gap is 1.15 eV with the supercell's settings. These values leave out spin–orbit coupling, which narrows the ground state's gap by 0.05 eV. Unless it is said below, a deep level stays put while those edges move, so its depth changes by that edge's shift.", "With r²SCAN+rVV10, VASP also relaxed the states that are stable or nearly so in a larger supercell, of 114 atoms whose images lie 13.8 Å apart, and corrected them likewise. That changed their energies by +0.28 eV at +2, +0.01 eV at +1 and −0.15 eV at 0. The results include those changes, while the structures, the relaxation that follows a capture and any other state's energy are the first cell's. Counting from the valence-band top, the first cell alone gave (+2/0) not settled. A still larger cell might move (+2/+1) and the formation energy by up to as much again, either way.", "At a charge of +1 and 0 the electron has a wide orbital made of the band's own states, so that electron's energy is counted from the conduction-band bottom, and moves with it from r²SCAN to HSE06.", "At a charge of +2, it has 6 S at 2.48 Å. At a charge of +1, with one unpaired electron, it has 6 S at 2.48 Å. At a charge of 0, it has 6 S at 2.48 Å.", "From its element at 0 K, whatever else that would form, it costs 2.02 eV less.", "The following capture's numbers are only for information, and aren't settled, since a carrier has a wide orbital, which so small a cell confines. At a charge of +1 the defect can capture a hole from the valence-band top, which frees 1.23 eV. The atoms then move, by 1.0 amu^½ Å in mass-weighted distance, and give 0.02 eV to phonons, so the emission peaks at 1.21 eV. They relax too little within the cell for the phonons' energy to be told from noise, but by a classical estimate the band is 0.08 eV wide at half its height at 300 K. As it came, that energy is 30 meV, for a Huang–Rhys factor of 0.8, which is only for information. The two states' parabolas cross 16.0 eV up, which is the classical barrier to capture without light. Any error in HSE06's gap passes into these energies.", "No run was made at a negative charge, since the search stops where PBEsol shows no level of the defect's own for more electrons, so such a state isn't ruled out.", "The level (+1/0) is probably shallow, since nearly all of its depth is the correction for the cell's size. The charge +1 is stable by only 0.11 eV, which is within this method's error, so it may not be stable at all. Only its likeliest places were calculated, so a lower one may have been missed. Only the nearest neighbours are listed, so longer bonds may be left out.", "The functionals r²SCAN+rVV10, HSE06 and DD-RSH-CAM agree that this defect can turn positive (a donor level), and that it is stable at a charge of +2, +1 and 0. A level counts here however deep it is, and needn't dope the crystal. Further charges may be stable in each. No level has a value in two of them. These results aren't independent: each hybrid starts from r²SCAN+rVV10's structures and spins and tries no other charge, and r²SCAN+rVV10 takes HSE06's band edges.", "Across a series of dopants between the atoms in this crystal, r²SCAN+rVV10, HSE06 and DD-RSH-CAM only partly agree on the trend of the levels that all three give as values. Among 6 dopants, 10 pairs of those levels have the same charges and lie at least 5% of the gap apart in some functional, and all three put 7 of these pairs in the same order. That leaves out any level that one of them doesn't settle, on which they may agree less. On whether a dopant can turn positive, negative, both or neither anywhere in the gap, they agree for 10 of the 11 whose stable charges all three give."]}, "run_times": {"this_property": ["Our DFT code, r²SCAN single point, 2 runs (6 atoms): 5 s (98 k-points) and 5 s (432 k-points) on 4 vCPUs (AMD EPYC).", "Our DFT code, r²SCAN single point with band energies, 4 runs (6 atoms): from 4 s (98 k-points, bands at 7 k-points) to 5 s (98 k-points, bands at 21 k-points) on 4 vCPUs (AMD EPYC), summing to 18 s.", "Our DFT code, HSE06 single point with band energies (6 atoms, 243 k-points, bands at 4 k-points): 33 s on 16 vCPUs (AMD EPYC).", "Our DFT code, r²SCAN DFPT Γ-point phonons, permittivity and Born charges with their ground state (6 atoms, 243 k-points, further k-points of its own for the field's response): 18 s on 16 vCPUs (AMD EPYC).", "pydefect, finite-size charge corrections, 11 runs: 2 to 3 s each on 4 vCPUs (AMD EPYC), summing to 25 s.", "Its runs, timed or not, include those on the perfect crystal, and any on an element, but not those behind its hull of competing phases."]}}